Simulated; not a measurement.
{"film": "amorphous In–Ga oxide (In:Ga = 1:1)", "defect": "one added H", "method": "Plane-wave PAW DFT in VASP 6.6.1, with the potentials In_d, Ga_d_GW, Zn, O and H, at 450 eV, in a periodic amorphous cell of about 72 metal atoms, made self-consistent at the one k-point (¼, ¼, ¼). Each run begins with a rough one in PBEsol, which in a charged cell gives a BRMIX warning, as it starts from neutral atoms. Every run is a single point at a structure that r²SCAN relaxed in our DFT code, in a cell that a learned potential had quenched. A defect's structure is a minimum from a search about one site. It needn't be the lowest there, nor its charge the stable one. The cell has one defect for about 100 O, and a uniform background cancels any charge. Its O are matched to the perfect film's by the least movement, which also names any vacant site, and a distance from the defect is from the nearest of that site and its H. r²SCAN and LAK are meta-GGAs, and HSE06 is a screened hybrid. A quadrupole coupling, as NMR sees it, is C_Q = eQV_zz/h, where V_zz is the largest principal value in size of the electric field gradient at the nucleus, with the atoms at rest and no spin. η is that tensor's asymmetry, from 0 to 1, and near 1 the sign of C_Q means little. Q is 2.85783 for ²H, −25.58 for ¹⁷O, 772 for ¹¹⁵In, 107 for ⁷¹Ga and 122 for ⁶⁷Zn, in mb (Pyykkö, Mol. Phys. 116, 1328, 2018), the last good to 8%. The cores are frozen, so their polarisation is left out. The atoms described are any H, any hydroxyl's O, the nearest metal to any H on metal and, where electrons are trapped, the nearby metal or pair of metals whose spheres gain most s electrons in r²SCAN. Beside an H, those must also match the metals that hold the electrons in our DFT code. If that leaves no O or no metal, the most changed one is added, which is that within 4 Å whose 1s level the defect moves most, up or down. In, Ga and Zn count as bonded to O within 2.65, 2.35 and 2.5 Å, and to H within 2.45, 2.2 and 2.25, and H to O within 1.3.", "film's_making": "The film is modelled by 8 cubic, periodic and stoichiometric cells of 180 atoms, with no surface and no hydrogen of their own. A learned potential cooled each from a melt, at 10 K/ps from 1,900 to 700 K, at no pressure. r²SCAN relaxed the cells to zero pressure, though a cube keeps a shear stress of about 1 GPa, and aged them: it put a vacancy (neutral, and +2) or a proton at each O, or a hydride beside each metal atom, relaxed, undid that and relaxed again, and kept any form that was over 0.04 eV lower with no O–O or metal–metal bond. A wider search can still find lower ones. A sputtered or ALD film isn't made so, and its structure may differ.", "known_errors": "Against PySCF's r²SCAN with all electrons in 11 small molecules, the gradients at In, Ga and Zn were on average 10 to 12% too small with the usual potentials, and 2 to 4% with semicore ones, which free the next s and p shells. With either they were about 4% too small at O, and 3% too large at H. In four cells of amorphous InGaZnO₄, semicore potentials raised In's by 10%, Ga's by 9% and Zn's by 4%. No value here is corrected for that. In five defects' cells with the usual potentials, a cutoff of 600 eV or four k-points moved an element's in r²SCAN by under 1% on average. No larger cell was tried, and no second code has repeated a film.", "lab_check": "Against seven measured couplings of Zn, Ga and O in crystalline oxides and hydroxides, r²SCAN's median miss was 20%, which misses our bar of 15%, LAK's 20% and HSE06's 18%. r²SCAN's were 20 to 26% too small at three Ga, 43% at the one Zn, and up to 17% too large at three O. With semicore potentials, which we tried afterwards, its median miss was 18%. We found none at In or H, or in a film.", "series": "Quadrupole couplings: added H atoms in amorphous In–Ga oxide (In:Ga = 1:1)", "cell": {"name": "cell 1, site 140", "atoms_with_no_defect": "In36 Ga36 O108", "side_Å": 13.14, "film's_density_g/cm³": 6.02}, "charge": "+1", "hydrogen_is": "a hydroxyl", "atoms_within_4_Å_of_the_defect_or_described_below,_by_their_numbers_in_this_cell,_xyz_in_Å": "H 180: 0.00 0.00 0.00; O 103: 0.04 0.21 0.98; O 151: 0.39 -0.47 -1.52; Ga 66: 1.50 -1.72 -0.51; Ga 71: -1.71 -0.01 1.60; Ga 37: 0.78 2.20 0.89; O 125: -2.62 0.39 0.03; O 95: 2.06 1.66 -0.42; Ga 47: -1.12 -0.33 -2.60; O 138: 1.41 -2.15 1.32; O 122: -1.00 2.67 0.80; O 173: -2.12 -1.78 1.15; In 19: 1.54 -0.47 2.71; In 16: 1.90 0.68 -2.52; O 162: 3.01 -0.84 -1.07; O 91: -2.00 -1.83 -1.97; O 130: 1.27 1.72 2.60; O 159: 0.04 1.89 -3.08; Ga 44: -3.31 -1.42 -0.41; O 140: -2.54 0.85 -2.62; O 136: 1.15 -3.31 -1.33; O 79: 3.43 -0.26 1.87; O 98: -0.22 -1.20 3.72; O 160: -2.12 0.76 3.25; Ga 52: -3.41 2.04 -0.06", "about_this_form": ["A wider search in r²SCAN has since found a lower form at this site and charge."], "nuclei": [{"nucleus": "²H of atom 180", "is": "a hydroxyl's H", "neighbours_(and_how_many_O_each_metal_has)": "nearest O at 0.999 and 1.64 Å; its O has Ga at 1.88 Å (4 O), Ga at 2.12 Å (5 O), In at 2.39 Å (6 O)", "C_Q_MHz": {"r²SCAN": 0.193, "LAK": 0.19, "HSE06": 0.193}, "η": {"r²SCAN": 0.04, "LAK": 0.05, "HSE06": 0.04}}, {"nucleus": "¹⁷O of atom 103", "is": "a hydroxyl's O", "neighbours_(and_how_many_O_each_metal_has)": "Ga at 1.88 Å (4 O), Ga at 2.12 Å (5 O), In at 2.39 Å (6 O); H at 0.999 Å", "from_the_defect_Å": 1.0, "in_the_perfect_film": "Ga at 1.90 Å (5 O), Ga at 2.01 Å (5 O), Ga at 2.07 Å (5 O), In at 2.26 Å (6 O)", "moved_from_there_Å": 0.4, "in_the_perfect_film_in_r²SCAN": {"C_Q_MHz": -3.55, "η": 0.59}, "C_Q_MHz": {"r²SCAN": -5.02, "LAK": -5.24, "HSE06": -5.03}, "η": {"r²SCAN": 0.89, "LAK": 0.83, "HSE06": 0.9}}, {"nucleus": "¹¹⁵In of atom 19", "is": "the most changed metal within 4 Å", "neighbours": "O at 2.08, 2.15, 2.19, 2.21, 2.24 and 2.39 Å; nearest metal In at 3.18 Å", "from_the_defect_Å": 3.15, "in_the_perfect_film": "O at 2.10, 2.16, 2.16, 2.24, 2.25 and 2.26 Å; nearest metal In at 3.16 Å", "moved_from_there_Å": 0.09, "in_the_perfect_film_in_r²SCAN": {"C_Q_MHz": 216, "η": 0.23}, "C_Q_MHz": {"r²SCAN": 269, "LAK": 267, "HSE06": 281}, "η": {"r²SCAN": 0.48, "LAK": 0.49, "HSE06": 0.48}}], "other_atoms_within_4_Å": {"columns": "the atom (and its neighbours), its distance from the defect in Å, C_Q in MHz in the perfect film in r²SCAN, the same here in r²SCAN, LAK and HSE06, and η here in r²SCAN", "rows": ["O 151 (InGa2) 1.64 5.73 -4.79 -4.59 -4.92 0.87", "Ga 66 (4 O, was 5 O) 2.34 11.4 22.3 22.5 23.0 0.58", "Ga 71 (4 O, was 5 O) 2.35 -7.9 -13.5 -13.6 -14.2 0.68", "Ga 37 (5 O) 2.49 -17.9 19.2 19.4 19.9 0.39", "O 125 (Ga3) 2.65 5.25 5.57 5.26 5.73 0.24", "O 95 (In3Ga) 2.68 -2.33 -2.75 -2.65 -2.84 0.81", "Ga 47 (4 O) 2.85 -22.2 -15.8 -16.0 -16.2 0.40", "O 138 (InGa2) 2.89 4.86 5.42 5.03 5.66 0.87", "O 122 (In2Ga, was InGa2) 2.96 2.69 3.48 3.37 3.58 0.59", "O 173 (Ga3) 3.00 5.18 5.06 4.71 5.26 0.24", "In 16 (7 O) 3.23 -318 -229 -227 -241 0.32", "O 162 (In3Ga) 3.30 -3.78 -3.70 -3.50 -3.80 0.19", "O 91 (Ga3) 3.35 5.41 5.54 5.18 5.75 0.80", "O 130 (In2Ga) 3.37 -5.15 4.94 4.53 5.22 0.93", "O 159 (In4) 3.62 1.78 1.70 1.50 1.82 0.72", "Ga 44 (6 O) 3.63 -13.9 12.6 12.8 12.9 0.84", "O 140 (InGa2) 3.74 5.56 5.32 5.07 5.48 0.18", "O 136 (InGa2) 3.74 5.80 5.31 5.06 5.46 0.44", "O 79 (In3) 3.91 5.17 5.28 4.82 5.57 0.48", "O 98 (InGa2) 3.92 5.57 4.94 4.66 5.11 0.41", "O 160 (InGa2, was In2Ga2) 3.95 3.36 -3.57 -3.37 -3.73 0.63", "Ga 52 (4 O) 3.97 11.6 11.8 12.0 12.1 0.93"]}, "run_times": ["r²SCAN ground state, with core levels and field gradients, in VASP, 2 runs (180 to 181 atoms): 577 to 832 s each on 16 vCPUs (AMD EPYC, Intel Xeon).", "LAK ground state, with core levels and field gradients, in VASP (181 atoms): 916 s on 16 vCPUs (AMD EPYC).", "HSE06 ground state, with core levels and field gradients, in VASP (181 atoms): 3,029 s on 16 vCPUs (Intel Xeon)."]}